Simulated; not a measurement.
{"title": "In(CH₃)₃(g) → In(CH₃)₂* + CH₃*, at two bonded surface atoms (bare Si and bare Si) on otherwise H-covered Si(110)", "sort": "dissociative adsorption", "process": "epitaxy on Si from the vapour, or its doping, pretreatment or contamination", "equation": "In(CH₃)₃(g) → In(CH₃)₂* + CH₃*", "surface": "H-covered Si(110): unreconstructed. Each dangling bond bears H, except at the reacting site. The site is two bonded surface atoms (Si and Si), which are bare. What it costs to uncover a site isn't counted. In the equation, * marks a group on the surface.", "molecules": ["trimethylindium"], "series": [{"series": "dissociative adsorption, as the reaction changes (crystal: Si; face: (110); cover of the other sites: H; at two bonded surface atoms (bare Si and bare Si))", "what_changes": "the reaction", "here": "In(CH₃)₃(g) → In(CH₃)₂* + CH₃*"}, {"series": "dissociative adsorption, as the face changes (reaction: In(CH₃)₃(g) → In(CH₃)₂* + CH₃*; crystal: Si; cover of the other sites: H)", "what_changes": "the face", "here": "(110), at two bonded surface atoms (bare Si and bare Si)"}, {"series": "dissociative adsorption, as the crystal changes (reaction: In(CH₃)₃(g) → In(CH₃)₂* + CH₃*; face: (110); cover of the other sites: H; site: two bonded surface atoms)", "what_changes": "the crystal", "here": "Si, at two bonded surface atoms (bare Si and bare Si)"}], "method": {"slab": "The slab has 5 atomic layers, and was built at the bulk's r²SCAN+rVV10 lattice constants. Its lowest layer is held, as is the underside's ending of H. The top's reconstruction and cover were chosen, and weren't tested against others. For this record DFT relaxed all but the 24 held atoms of the slab's 82 (Si₆₀H₂₂), in a periodic cell of 11.53 by 10.87 Å at 90° (1.25 nm²) that is 27.5 Å high.", "dft": "Plane-wave PAW DFT in our DFT code, with a cutoff of 510 eV (around which the plane waves fade out), a 2×2 mesh of k-points shifted from Γ by 0.5 and 0.5 of a step, Gaussian smearing of 0.02 eV and a dipole correction. Each gas is one molecule in a box, at the same cutoff. Structures were converged on r²SCAN+rVV10's own forces, to 0.03 eV/Å unless a doubt says otherwise, by our optimiser, in which a learned potential only chooses the next point. Each energy is then a single point with a search for lower electronic states, magnetic ones included. The values in HSE06-D3(BJ), rev-vdW-DF2 and RPBE are such single points on r²SCAN+rVV10's structures, and not those methods' own minima or saddles. RPBE has no dispersion term, so can put a state that dispersion binds, as it does a large adsorbed molecule, far too high.", "search": "Paths were searched with the potential PET-MAD (PET-MAD-S 1.6, learned from r²SCAN without spin), with D3(BJ) added. From 2 choices of reacting atoms it relaxed 103 poses with the bonds half made, tried to climb from 9 of them to saddles, and drove the bonds from 10 other starts, and found 10 paths, repeats included. 2 of the lowest paths were then tried in DFT. The record gives one that runs downhill from the gas if there is one, and otherwise the lowest, preferring those without side reactions. A lower path, or another reaction altogether, may exist. Any barrier between the gas and the path's start wasn't searched for in DFT.", "clusters": "A value “on a cluster” is the slab's in HSE06-D3(BJ), plus the named method's less HSE06-D3(BJ)'s on C3H21InSi6, which is cut from each structure around the reacting atoms, with H on its 10 cut bonds. A gas is its own cluster. Those runs are our DFT code's, all-electron and scalar-relativistic, with the functionals in x2c-TZVPPall with added diffuse functions, and with no counterpoise correction. CCSD(T) is on restricted Hartree–Fock orbitals, with a frozen core and frozen natural orbitals, in x2c-TZVPPall, and MP2 adds the step to x2c-QZVPPall with diffuse functions, without extrapolating. Whatever the cluster leaves out, such as most of a molecule's binding by dispersion, stays the hybrid's. As a test of the cut, the change from r²SCAN+rVV10 to HSE06-D3(BJ) in the reaction energy differs by 0.03 eV between cluster and slab, or 1% of that value.", "warnings": "The optimiser's points go through the program's interface for dynamics, which can warn of a trajectory's energy whenever the search jumps to an unrelated structure. A real change of electronic state at a given structure shows against its single point, and is then listed as a doubt."}, "known_errors": ["This sort of step missed our check against measurements. Against 3 measured activation energies of hydrides' and HCl's sticking on Si(001) and Ge(001), with zero-point terms added and the lowest of our mechanisms for each, r²SCAN+rVV10 was off by 0.33 eV on average (98% of their mean size), and too low in each. On the same structures the error was 0.26 eV (77%) in HSE06-D3(BJ), 0.21 eV (62%) in rev-vdW-DF2, 0.19 eV (57%) in RPBE. An apparent activation energy of sticking is only a rough measure of the saddle's energy from the gas.", "In 94 random steps of this kind, a second search with two to four times the tries found a path more than 0.1 eV lower, or one with no barrier, in 6, where barriers averaged 1.0 eV. Six slower ones hadn't ended, and neither search can find a mechanism that wasn't among its routes.", "On our structures, mostly of non-metals, VASP's single points repeated 133 of r²SCAN+rVV10's barriers to 0.008 eV on average (1% of their mean size), and 159 reaction energies to 0.012 eV (1%). A finer k-mesh moved such values by under 0.01 eV on average (under 1%), and by 0.17 eV at most.", "Energies are electronic ones, extrapolated to no smearing, with no zero-point, thermal or entropy terms and no spin–orbit coupling. They hold for this slab and coverage, and the slab's size wasn't varied for this case."], "reacting_bonds": {"site_and_mechanism": "In(CH₃)₂ goes to a surface Si atom and CH₃ to the other", "bonds_to_form": ["In83–Si2", "C84–Si5"], "bonds_to_break": ["In83–C84"]}, "outcome": "No barrier was found along this path. DFT followed it downhill to the reacted state. It starts 0.23 eV below the reactants apart, with the gas's nearest atom 3.4 Å from one of the surface's. The gas can also stay whole, as the adsorbed complex, and the barrier from that is unknown.", "values": [{"quantity": "barrier from the path's start to its end", "definition": "No saddle was found, in r²SCAN+rVV10. The other methods didn't test that.", "eV": {"r²SCAN+rVV10": 0.0}}, {"quantity": "adsorption energy", "definition": "The energy of the adsorbed complex less that of the reactants apart. It's negative where the gas binds, before it reacts. Only places near the reacting sites were searched.", "eV": {"r²SCAN+rVV10": -0.83, "CCSD(T) on a cluster": -0.83, "HSE06-D3(BJ)": -0.9, "rev-vdW-DF2": -0.74, "RPBE": 0.06, "ωB97M-V on a cluster": -0.87}, "agreement": "The slab's 3 methods with dispersion agree on the sign, and span 0.16 eV, or 19% of r²SCAN+rVV10's value. RPBE, without dispersion, has the opposite sign to r²SCAN+rVV10."}, {"quantity": "reaction energy", "definition": "The energy of the path's end less that of the reactants apart. It's negative where the step releases energy. The product is the minimum in which this path ends, and may not be the lowest.", "eV": {"r²SCAN+rVV10": -3.27, "CCSD(T) on a cluster": -3.3, "HSE06-D3(BJ)": -3.38, "rev-vdW-DF2": -2.98, "RPBE": -2.04, "ωB97M-V on a cluster": -3.29}, "agreement": "The slab's 3 methods with dispersion agree on the sign, and span 0.40 eV, or 12% of r²SCAN+rVV10's value. RPBE, without dispersion, has the same sign as r²SCAN+rVV10."}], "states": {"about": "All of these are r²SCAN+rVV10's, unless a key names another method. An atom's number is its place in the cell, and a bonded neighbour is any atom within about 1.3 times the sum of the covalent radii, which at a saddle can be a mere contact. Energies count from the surface before the step, with any arriving gas far away. Stiff vibrations are the harmonic ones above 1300 cm⁻¹, of the atoms around the reacting bonds alone. Bader's charges are left out where their basins were doubtful, and on a slab with covalent bonds between like atoms, where their signs can mislead. Löwdin's are on another scale, and are too positive by the electrons that their orbitals miss, as their mean shows. A slab's gap and edges are those of the whole thin slab at its k-points, surface states and underside included, so they aren't the material's own. Those points omit Γ, so they can overstate even the slab's gap, and serve only to compare states. Where a molecule has no bound empty level, its LUMO is a state of its box. The dipole is the whole cell's, and is positive where its positive end is on top.", "in_order": [{"state": "the surface before the step", "is": "a minimum", "bonded_neighbours_Å": {"Si2": "Si5 2.28, Si4 2.37, Si14 2.41", "Si5": "Si2 2.28, Si17 2.32, Si3 2.34"}, "loewdin_charges_e": {"Si2": -0.14, "Si5": 0.22, "mean of all atoms": 0.04}, "gap_eV": {"r²SCAN+rVV10": 1.0, "HSE06-D3(BJ)": 1.41}, "band_edges_from_the_vacuum_eV": {"r²SCAN+rVV10": {"highest_filled": -5.14, "lowest_empty": -4.15}, "HSE06-D3(BJ)": {"highest_filled": -5.35, "lowest_empty": -3.94}}, "dipole_e_Å": -0.07}, {"state": "the arriving gas", "is": "a molecule of InC₃H₉", "lengths_Å": {"In83–C84": 2.17}, "stiff_vibrations_per_cm": [1450, 1454, 3031, 3106, 3128], "bonded_neighbours_Å": {"In83": "C92 2.17, C88 2.17, C84 2.17", "C84": "H86 1.09, H87 1.09, H85 1.09, In83 2.17"}, "loewdin_charges_e": {"In83": 1.01, "C84": -0.81, "mean of all atoms": 0.03}, "homo_lumo_gap_eV": {"r²SCAN+rVV10": 4.76, "HSE06-D3(BJ)": 5.4}}, {"state": "the adsorbed complex", "is": "a minimum off the path, the lowest that was found with the gas whole, which may lie at another site", "energy_eV": -0.83, "lengths_Å": {"In83–C84": 2.22, "In83–Si5": 2.83, "C84–Si2": 3.18}, "stiff_vibrations_per_cm": [1426, 1455, 2970, 3052, 3080], "bonded_neighbours_Å": {"Si2": "Si5 2.29, Si14 2.32, Si4 2.33", "Si5": "Si2 2.29, Si3 2.36, Si17 2.39, In83 2.83", "In83": "C88 2.18, C92 2.19, C84 2.22, Si5 2.83", "C84": "H87 1.09, H86 1.09, H85 1.10, In83 2.22"}, "loewdin_charges_e": {"Si2": 0.3, "Si5": -0.11, "In83": 0.76, "C84": -0.78, "mean of all atoms": 0.04}, "gap_eV": {"r²SCAN+rVV10": 1.1, "HSE06-D3(BJ)": 1.53}, "dipole_e_Å": -0.36, "other_bonds_since_the_reactants": "Si5–In83 formed"}, {"state": "the path's start", "is": "no minimum, but the point from which DFT's free relaxation began, as the potential's search placed it", "energy_eV": -0.23, "lengths_Å": {"In83–Si2": 4.37, "C84–Si5": 5.17, "In83–C84": 2.18}}, {"state": "the path's end", "is": "a minimum", "energy_eV": -3.27, "lengths_Å": {"In83–Si2": 2.63, "C84–Si5": 1.89, "In83–C84": 4.4}, "stiff_vibrations_per_cm": [1444, 1445, 3010, 3093, 3115], "bonded_neighbours_Å": {"Si2": "Si14 2.34, Si4 2.35, Si5 2.35, In83 2.63", "Si5": "C84 1.89, Si3 2.35, Si2 2.35, Si17 2.38", "In83": "C88 2.17, C92 2.18, Si2 2.63", "C84": "H85 1.09, H87 1.09, H86 1.09, Si5 1.89"}, "loewdin_charges_e": {"Si2": -0.12, "Si5": 0.37, "In83": 0.71, "C84": -0.72, "mean of all atoms": 0.04}, "gap_eV": {"r²SCAN+rVV10": 2.02, "HSE06-D3(BJ)": 2.45}, "dipole_e_Å": 0.11}]}, "structures": {"about": "Positions in Å of the reacting groups and the atoms that hold them, with the vacuum along +z. The slab is periodic in its plane, so two bonded atoms may be printed a cell apart. The minima and saddles are r²SCAN+rVV10's.", "the path's start": "Si2 3.76 1.18 15.24; Si3 7.64 1.33 14.82; Si4 1.95 2.68 14.87; Si5 5.56 2.35 14.47; Si14 3.90 0.05 13.09; Si17 5.73 4.12 12.97; In83 4.02 0.87 19.59; C84 4.79 2.90 19.55; H85 4.77 3.27 20.58; H86 5.82 2.95 19.20; H87 4.17 3.57 18.95; C88 5.39 -0.79 19.86; H89 5.66 -0.82 20.92; H90 4.93 -1.75 19.60; H91 6.31 -0.67 19.28; C92 1.89 0.56 19.86; H93 1.30 1.40 19.51; H94 1.54 -0.35 19.37; H95 1.71 0.44 20.93", "the path's end": "Si2 3.82 1.26 14.95; Si3 7.67 1.34 14.87; Si4 1.95 2.68 14.85; Si5 5.72 2.64 14.96; Si14 3.84 0.00 12.97; Si17 5.75 4.05 13.04; In83 3.30 -0.04 17.17; C84 5.72 3.59 16.60; H85 6.53 4.32 16.65; H86 5.85 2.87 17.41; H87 4.78 4.11 16.75; C88 4.45 -1.52 18.27; H89 4.10 -1.51 19.30; H90 4.31 -2.51 17.85; H91 5.52 -1.29 18.24; C92 1.66 0.79 18.34; H93 1.26 1.71 17.93; H94 0.86 0.05 18.42; H95 2.04 0.98 19.35"}, "run_times": ["relaxations with the learned potential PET-MAD and D3(BJ) (82 atoms): 29 s on 8 vCPUs (AMD EPYC).", "search for the step's paths with the learned potential PET-MAD and D3(BJ) (95 atoms): 2,269 s on 16 vCPUs (AMD EPYC).", "r²SCAN+rVV10 relaxation in our DFT code, with the learned potential PET-MAD choosing the steps, 3 runs (82 to 95 atoms): 39 to 496 s each on 16 vCPUs (AMD EPYC, Intel Xeon).", "r²SCAN+rVV10 single point in our DFT code, with a search for lower electronic states, 5 runs (82 to 95 atoms): 81 to 125 s each on 16 vCPUs (AMD EPYC).", "r²SCAN+rVV10 relaxation of a molecule in our DFT code, with the learned potential PET-MAD choosing the steps (13 atoms): 17 s on 8 vCPUs (AMD EPYC).", "r²SCAN+rVV10 single point of a molecule in our DFT code, with a search for lower electronic states (13 atoms): 26 s on 8 vCPUs (AMD EPYC).", "r²SCAN+rVV10 search for saddles and their ends in our DFT code, with the learned potential PET-MAD choosing the steps (95 atoms): 1,485 s on 16 vCPUs (AMD EPYC).", "rev-vdW-DF2 single point of a molecule in our DFT code, with a search for lower electronic states (13 atoms): 21 s on 8 vCPUs (AMD EPYC).", "RPBE single point of a molecule in our DFT code, with a search for lower electronic states (13 atoms): 12 s on 8 vCPUs (AMD EPYC).", "HSE06-D3(BJ) single point of a molecule in our DFT code, with a search for lower electronic states (13 atoms): 28 s on 8 vCPUs (AMD EPYC).", "rev-vdW-DF2 single point in our DFT code, with a search for lower electronic states (82 atoms): 45 s on 16 vCPUs (AMD EPYC).", "RPBE single point in our DFT code, with a search for lower electronic states (82 atoms): 38 s on 16 vCPUs (AMD EPYC).", "HSE06-D3(BJ) single point in our DFT code, with a search for lower electronic states (82 atoms): 13 s on one H200.", "rev-vdW-DF2 single points on 2 structures in our DFT code, with a search for lower electronic states (95 atoms): 140 s on 16 vCPUs (AMD EPYC).", "RPBE single points on 2 structures in our DFT code, with a search for lower electronic states (95 atoms): 209 s on 16 vCPUs (Intel Xeon).", "HSE06-D3(BJ) single points on 2 structures in our DFT code, with a search for lower electronic states (95 atoms): 36 s on one H200.", "r²SCAN+rVV10 force constants by finite differences in our DFT code, 3 runs (82 to 95 atoms): 258 to 1,057 s each on 16 vCPUs (AMD EPYC, Intel Xeon).", "r²SCAN+rVV10 force constants by finite differences in our DFT code (13 atoms): 245 s on 8 vCPUs (AMD EPYC).", "single points of a molecule or a capped cluster in HSE06-D3(BJ), ωB97M-V, r²SCAN+rVV10, in a triple-zeta basis, in our DFT code, 4 runs (13 to 31 atoms): 10 to 67 s each on 8 vCPUs (AMD EPYC).", "CCSD(T) of a molecule or a capped cluster in a triple-zeta basis, with MP2 in a quadruple-zeta one, in our DFT code (18 atoms): 57 s on 16 vCPUs (AMD EPYC).", "CCSD(T) of a molecule or a capped cluster in a triple-zeta basis, with MP2 in a quadruple-zeta one, in our DFT code (13 atoms): 66 s on 8 vCPUs (AMD EPYC).", "CCSD(T) of a molecule or a capped cluster in a triple-zeta basis, with MP2 in a quadruple-zeta one, in our DFT code, 2 runs (31 atoms): 283 to 377 s each on 32 vCPUs (AMD EPYC, Intel Xeon)."]}